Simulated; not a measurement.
{"formula": "RbUO3F", "space_group": "P2_1/m", "property": "electric field gradients and quadrupole couplings", "method": {"name": "r²SCAN", "program": "dft", "known_error": "In our tests on 74 crystals, 83 quadrupole couplings of various elements lay typically 10% from the measured ones, and within 25% four times in five, though small ones can be far off."}, "notes": ["The gradients are for atoms at rest. Vzz is the tensor's principal value of largest size. A coupling is the size of eQVzz/h, for the isotope's tabulated quadrupole moment Q (Stone, IAEA, INDC(NDS)-0833, 2021). A site's number counts its element's sites in the structure's order. The gradients are calculated with harder PAW data than usual, which can change the gradients at elements other than U by about a tenth.", "Spin–orbit coupling is left out, which can move the gradients at and beside U. In our tests it moved some heavy elements' by next to nothing, and Bi's in Bi₂Se₃ by over half.", "The remaining notes are on the crystal's structure and ground state.", "Where empty 5f levels set the gap, that in r²SCAN can be far narrower than a hybrid functional's, and we haven't tested it against measurement.", "With spin–orbit coupling a gap in r²SCAN is usually too narrow, so it needn't be nearer the real one than the gap without."], "caution": "Some of these results are doubtful; see the notes after them.", "structure": {"cell": {"a": 7.26, "b": 4.142, "c": 8.306, "beta": 126.73}, "sites": [["Rb", "2e", 0.2418, 0.25, 0.2552], ["U", "2e", 0.2784, 0.25, 0.7746], ["O", "2e", 0.0854, 0.25, 0.8494], ["O", "2e", 0.4522, 0.25, 0.6799], ["O", "2e", 0.5694, 0.25, 0.106], ["F", "2e", 0.978, 0.25, 0.4121]], "relaxed_in": "r²SCAN", "starting_structure": "a calculated one, made by putting other elements into a structure from the Materials Project or the Crystallography Open Database and relaxing it with the learned potential PET-OMat"}, "values": {"sites": {"Rb": {"Vzz_1e21_V_per_m2": -4.29, "asymmetry": 0.2, "isotope": "87Rb", "quadrupole_coupling_size_MHz": 13.9, "highest_NQR_line_MHz": 6.97}, "U": {"Vzz_1e21_V_per_m2": 57.9, "asymmetry": 0.01, "Vzz_axis": "towards a neighbouring O"}, "O1": {"Vzz_1e21_V_per_m2": 1.94, "asymmetry": 0.11, "isotope": "17O", "quadrupole_coupling_size_MHz": 1.2, "highest_NQR_line_MHz": 0.36}, "O2": {"Vzz_1e21_V_per_m2": 1.98, "asymmetry": 0.01, "isotope": "17O", "quadrupole_coupling_size_MHz": 1.22, "highest_NQR_line_MHz": 0.367}, "O3": {"Vzz_1e21_V_per_m2": -2.47, "asymmetry": 0.32, "isotope": "17O", "quadrupole_coupling_size_MHz": 1.53, "highest_NQR_line_MHz": 0.45}, "F": {"Vzz_1e21_V_per_m2": -3.49, "asymmetry": 0.91}}}, "ground_state": {"method": "r²SCAN", "program": "dft", "energy_above_hull_meV_per_atom": 0, "magnetic_order": "none"}, "notes_on_the_results": {"notes": ["Where the asymmetry is near 1, Vzz's sign and axis say little.", "The remaining notes are on the crystal's structure and ground state.", "The crystal's relaxation moved far from the starting structure."]}, "run_times": {"this_property": ["r²SCAN single point with electric field gradients (12 atoms, 200 k-points, 800 eV cutoff): 53 s on 4 vCPUs (AMD EPYC)."]}}